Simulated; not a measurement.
{"formula": "Ca2SnSe3", "space_group": "Immm", "property": "electric field gradients and quadrupole couplings", "method": {"name": "r²SCAN+rVV10", "program": "dft", "known_error": "In our tests on 74 crystals, 83 quadrupole couplings of various elements lay typically 10% from the measured ones, and within 25% four times in five, though small ones can be far off."}, "notes": ["The gradients are for atoms at rest. Vzz is the tensor's principal value of largest size. A coupling is the size of eQVzz/h, for the isotope's tabulated quadrupole moment Q (Stone, IAEA, INDC(NDS)-0833, 2021). A site's number counts its element's sites in the structure's order.", "Spin–orbit coupling is left out, which can move the gradients at and beside Sn. In our tests it moved some heavy elements' by next to nothing, and Bi's in Bi₂Se₃ by over half.", "The remaining notes are on the crystal's structure and ground state.", "The gap in r²SCAN+rVV10 is typically 20 to 30% too narrow, by our tests."], "values": {"sites": {"Ca": {"Vzz_1e21_V_per_m2": -0.027, "asymmetry": 0.58, "Vzz_axis": "along a", "isotope": "43Ca", "quadrupole_coupling_size_MHz": 0.027, "highest_NQR_line_MHz": 0.006}, "Sn": {"Vzz_1e21_V_per_m2": -5.47, "asymmetry": 0.11}, "Se1": {"Vzz_1e21_V_per_m2": 15.6, "asymmetry": 0.05}, "Se2": {"Vzz_1e21_V_per_m2": -6.92, "asymmetry": 0.36}}}, "structure": {"cell": {"a": 4.2, "b": 5.942, "c": 12.692}, "sites": [["Ca", "4i", 0, 0, 0.3346], ["Sn", "2a", 0, 0, 0], ["Se", "2d", 0.5, 0, 0.5], ["Se", "4j", 0.5, 0, 0.1707]], "relaxed_in": "r²SCAN+rVV10", "starting_structure": "a calculated one from the Alexandria database"}, "ground_state": {"method": "r²SCAN+rVV10", "program": "dft", "energy_above_hull_meV_per_atom": 39, "magnetic_order": "none"}, "run_times": {"this_property": ["r²SCAN+rVV10 single point with electric field gradients (6 atoms, 243 k-points): 12 s on 4 vCPUs (AMD EPYC)."]}}